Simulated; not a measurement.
{"formula": "SrSc2Pd9", "space_group": "R-3m", "property": "optical response and colour of a metal", "method": {"name": "r²SCAN", "program": "dft", "known_error": "In our tests on 21 metals, its reflectance near 633 nm missed the measured one by 4 percentage points in the median, but by 19 to 28 in copper, TiN and AuAl₂, and in an earlier test by 38 in VN."}, "notes": ["The spectrum is that of independent particles, without local fields or spin–orbit coupling. The free electrons' damping isn't calculated, but taken as 0.1 eV. The transitions between bands are smeared by 0.1 eV, and their lifetimes, which would smooth peaks and dips, are left out.", "A reflectance is a flat surface's at normal incidence, and the colour is that of its mirror reflection in daylight. They and ε are means over polarisations. The film is free-standing and has that mean ε, and the sunlight is AM1.5G. The sphere is far smaller than the wavelength, and a value for a range is a mean over photon energy.", "The lowest plasmon is taken as the first energy at which ε₁ rises through zero with an ε₂ under 2, or under 5 if that zero is sharp. The strongest peak of energy loss can lie far higher. Over 8 eV ε₁ often grazes zero, so the plasmon can be many eV wide, and another zero could have counted. Its energy hasn't been tested against measurement."], "values": {"unscreened_plasma_energy_of_free_electrons_eV": 3.21, "least_unscreened_plasma_energy_over_polarisations_eV": 2.4, "polarisation_of_plasmon_and_onset": "across c", "lowest_plasmon_eV": 8.45, "interband_onset_eV": null, "reflectance_percent": {"450 nm": 53, "550 nm": 56, "633 nm": 60, "650 nm": 61}, "permittivity_at_633_nm": {"ε1": -6.5, "ε2": 20}, "interband_ε2": {"0.5 eV": 58, "0.75 eV": 42, "1 eV": 43, "1.25 eV": 38, "1.5 eV": 34, "2 eV": 19, "3 eV": 14, "5 eV": 5.5}, "plasmonic_quality_−ε1/ε2_at_633_nm": 0.32, "colour_CIELAB": {"L*": 80, "a*": 2, "b*": 3, "C*": 4}, "sunlight_absorbed_by_an_opaque_piece_percent": 38, "daylight_through_a_10_nm_film_percent": 25, "width_of_hyperbolic_range_eV": 0.0, "absorption_of_a_small_sphere_in_water_um2_per_um3": {"400 to 700 nm": 16, "700 to 1350 nm": 4.3}, "mean_interband_ε2_from_800_to_2500_nm": 42}, "structure": {"cell": {"a": 5.313, "c": 26.209}, "sites": [["Sr", "3a", 0, 0, 0], ["Sc", "6c", 0, 0, 0.1423], ["Pd", "3b", 0, 0, 0.5], ["Pd", "6c", 0, 0, 0.3335], ["Pd", "18h", 0.164, 0.836, 0.2455]], "relaxed_in": "r²SCAN", "starting_structure": "a guess, made by putting other elements into a known structure and scaling its cell"}, "ground_state": {"method": "r²SCAN", "program": "dft", "energy_above_hull_meV_per_atom": 178, "magnetic_order": "none"}, "notes_on_the_results": {"notes": ["The free electrons' plasma energy is 3.21 eV (3.5 across c and 2.4 along c). The plasmon is given for light polarised across c, where the crystal conducts best. With the transitions between bands, the lowest plasmon lies at 8.45 eV, where that polarisation's ε₁ rises through zero and ε₂, with the free electrons' part, is 1.3.", "For light polarised across c, the ε₂ of the transitions between bands is already over 1 at 0.3 eV, the lowest energy that is looked at, so no onset is given. A clear window, in which it stays under 1 just above the plasmon, is looked for only where the plasmon lies under 5 eV.", "At 633 nm, depending on the polarisation, it reflects 57% across c and 66% along c, a contrast of 9 points.", "The absorption of a small sphere of it in water has no strong, clear peak between 0.5 and 5 eV, but rises to 97 μm² per μm³ by 5 eV. The sphere's plasmon needs ε₁ near −3.5 and a small ε₂.", "From 0.43 eV to 1.16 eV, ε₁ is negative for one polarisation and positive for another. But to count as hyperbolic it has to be larger in size than ε₂ in both, and no such range is 0.05 eV wide. Within that stretch it comes nearest at 0.60 eV, where ε is −31 + 60i across c and 25 + 46i along c."]}, "run_times": {"this_property": ["r²SCAN single point with independent-particle optics (12 atoms, 256 k-points, 221 bands, k·p interpolation between the k-points): 4.8 min on 4 vCPUs (Intel Xeon)."]}}